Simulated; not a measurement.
{"formula": "LaGdHf2O7", "space_group": "Imma", "property": "vacancy", "of": {"defect": "Gd vacancy", "charge": 0}, "method": {"name": "r²SCAN supercell, relaxed in a fixed cell", "program": "dft", "known_error": "In 25 pure metals the vacancy's energy was 0.3 eV from the measured one on average and up to 1.1 eV off, and five vacancies other than O's in compounds with a gap were 0.2 to 1.1 eV too low; no alloy or metallic compound was checked, and of magnetic compounds only two oxides, whose O vacancies were 0.3 and 0.9 eV too high."}, "notes": ["It is in an antiferromagnetic supercell of 88 atoms that repeats every 10.7 Å.", "In the compound the chemical potential of Gd is at most its element's, and wherever it is lower, the vacancy costs less by as much.", "Only the neutral defect was calculated, though in a crystal with a gap a charged one may cost less.", "The values leave out spin–orbit coupling.", "The remaining notes are on the crystal's structure and ground state.", "The gap in r²SCAN is typically 20 to 30% too narrow, by our tests.", "With spin–orbit coupling a gap in r²SCAN is usually too narrow, so it needn't be nearer the real one than the gap without.", "r²SCAN can choose the wrong magnetic order, or give one to a crystal that really has none."], "caution": "Some of these results are doubtful; see the notes after them.", "values": {"formation_energy_with_its_atom_put_in_its_element_eV": 12.53, "the_same_with_no_atom_moved_eV": 15.6, "element_as": "ferromagnetic hcp Gd (space group P6_3/mmc)", "change_of_net_moment_muB": 6.0}, "structure": {"cell": {"a": 7.529, "b": 7.537, "c": 10.665}, "sites": [["La", "4c", 0.25, 0.25, 0.25], ["Gd", "4a", 0, 0, 0], ["Hf", "4b", 0, 0, 0.5], ["Hf", "4d", 0.25, 0.25, 0.75], ["O", "4e", 0, 0.25, 0.1163], ["O", "4e", 0, 0.25, 0.4178], ["O", "4e", 0, 0.25, 0.8326], ["O", "16j", 0.2095, 0.0435, 0.6236]], "relaxed_in": "r²SCAN", "starting_structure": "a guess, made by putting other elements into another crystal's structure, and relaxing or resizing it with learned potentials"}, "ground_state": {"method": "r²SCAN", "program": "dft", "energy_above_hull_meV_per_atom": 1, "magnetic_order": "antiferromagnetic"}, "notes_on_the_results": {"notes": ["Relaxing moves the nearest atoms: 8 O by between 0.92 Å inwards and 0.40 Å outwards. That counts only the distance from the site, and the whole move is up to 1.76 Å. The distances that shorten by 0.4 Å or more, to under 3.6 Å, are 1 Hf–O from 4.03 to 2.29 Å, 1 O–O from 2.72 to 1.34 Å, 1 La–O from 4.30 to 3.33 Å, 2 Hf–O from 4.02 to 3.09 Å, 1 Hf–O from 4.57 to 3.25 Å, 1 O–O from 3.16 to 2.54 Å and 7 more, which may include new bonds. Further out, 2 O move by 0.8 to 1.7 Å.", "The crystal's gap in r²SCAN is 4.27 eV, and the vacancy leaves 1.0 empty states in it, about 1.2 eV above the valence band.", "Many real oxides, nitrides and halides trap a hole on one or two anions beside a cation's vacancy, and a functional without exact exchange tends to spread it. So such a vacancy's empty levels may lie much deeper in the gap, and nothing here shows that it is a shallow acceptor.", "The vacancy is set against the supercell relaxed without it, which lies 0.05 eV under the undistorted crystal. A learned potential (PET-OMat) gave DFT its first guess. It finds the crystal itself ready to distort, as DFT does, so it didn't look for other minima, and one may be lower. Seven further starting structures for DFT had a new bond between two of the vacancy's anions, or one anion moved into the empty site. One of the first kind gave the lowest form. Its lead over the other forms may include the crystal's own gain. Also relaxed: the same site from a starting structure with bonded anions, 0.30 eV higher (its largest move is O's 1.75 Å and its shortest new contact is O–O at 1.33 Å); the same site from a starting structure with an anion in the empty site, 0.70 eV higher (its largest move is O's 1.39 Å and its shortest new contact is O–O at 2.21 Å); the same site from a starting structure with bonded anions, 0.81 eV higher (its largest move is O's 1.38 Å and its shortest new contact is O–O at 1.33 Å); the same site from a starting structure with an anion in the empty site, 0.83 eV higher; the same site from its first guess, 1.09 eV higher; the same site from a starting structure with bonded anions, 1.14 eV higher; the same site from a starting structure with an anion in the empty site, 1.35 eV higher."]}, "run_times": {"this_property": ["The learned potential PET-OMat, relaxations of a supercell with a vacancy (87 atoms, 1 defect position): 47 s on 16 vCPUs (AMD EPYC).", "r²SCAN relaxation in a fixed cell, 10 runs (4 k-points, spin-polarised): from 1.7 min (87 atoms, 5 steps) to 12 min (87 atoms, 39 steps) on 16 vCPUs, summing to 53 min.", "r²SCAN single point, 8 runs (spin-polarised): from 20 s to 1.8 min (both of those: 87 atoms, 4 k-points) on 16 vCPUs, summing to 8.2 min.", "r²SCAN single point (22 atoms, 16 k-points, spin-polarised): 23 s on 4 vCPUs (Intel Xeon).", "Together these used 17 vCPU-hours.", "Its runs, timed or not, include those on the perfect crystal, but not any shared ones behind its element's energy."]}}